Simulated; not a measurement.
{"formula": "Zn4InSn", "space_group": "F-43m", "property": "Bader charges", "method": {"name": "r²SCAN, with Bader's analysis of the density", "program": "our DFT code", "known_error": "In our tests on over 100 crystals, our DFT code's and VASP's mean charges of an element differed by 0.01 e in the median, and by about 0.3 e at most, in perchlorates, where our DFT code's match a calculation with all the electrons."}, "notes": ["A Bader charge is not an oxidation state: in a salt it's usually smaller, and in an alloy it also counts how the atoms share the space.", "Our own script averages the atoms' charges, and gives any maximum of the density on a bond between two like atoms of a non-metal or metalloid to those atoms.", "Electrons between the atoms, as in an electride, count as an atom's unless the density has a maximum there.", "The values leave out spin–orbit coupling.", "The remaining notes are on the crystal's structure and ground state.", "r²SCAN puts grey tin, the reference for Sn, about 0.1 eV per atom too far below white tin, the metal (against the real difference in Mehl et al., arXiv:2010.07168). So a metal's formation energy can be about 0.1 eV too high for each Sn atom, as our fit to measured intermetallics also finds, with a wide scatter. That changes its energy above the hull only where elemental Sn is a competing phase."], "values": {"mean_charges_e": {"Zn": -0.04, "In": 0.16, "Sn": 0.0}, "mean_basin_volumes_Å3": {"Zn": 16.0, "In": 22.1, "Sn": 24.4}}, "structure": {"cell": {"a": 7.616}, "sites": [["Zn", "16e", 0.6254, 0.6254, 0.6254], ["In", "4a", 0, 0, 0], ["Sn", "4c", 0.25, 0.25, 0.25]], "relaxed_in": "r²SCAN", "starting_structure": "a calculated one from the Alexandria database"}, "ground_state": {"method": "r²SCAN", "program": "our DFT code", "energy_above_hull_meV_per_atom": 154, "magnetic_order": "none"}, "run_times": {"this_property": ["Our DFT code, r²SCAN single point with Bader charges (6 atoms, 9×9×9 k-mesh): 12 s on 4 vCPUs (AMD EPYC)."]}}